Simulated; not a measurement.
{"conductor": "Mo (bcc)", "grain_boundary": "asymmetric 52.2° boundary (3 -4 0)/(2 -11 10) (Σ75)", "guest": "S", "series": ["One S atom in each repeat of the asymmetric 52.2° boundary (3 -4 0)/(2 -11 10) (Σ75) of Mo (bcc)"], "method_of_the_energies": "Plane-wave PAW DFT in our DFT code, at 0 K, without vibrations or spin–orbit coupling. The periodic cell has 296 atoms, and two boundaries about 16 Å apart, which an inversion makes alike. r²SCAN relaxed its atoms (to 0.015 eV/Å, on a coarser mesh, and without the program's test for saddles) and its third vector. The energies are single points on a mesh of 14 k-points in the whole zone, in a single layer along the normal, with a Gaussian smearing of 0.15 eV extrapolated to none, and with the search for lower electronic states on. Those in PBEsol and RPBE are on r²SCAN's structures, scaled evenly to each method's own bulk volume. The plane waves fade out smoothly around 540 eV in r²SCAN, 510 eV in PBEsol and 510 eV in RPBE. The segregation energy is the cost of moving the guest to the boundary from the perfect crystal, so a negative one favours the boundary. In the perfect crystal the guest has the lowest of 3 forms that r²SCAN relaxed, in holes that a learned potential proposed or in an atom's place. That cell is fixed, and has 144 sites and 64 k-points. Any of the host's atoms that are gained or lost count at the bulk's energy. The clean boundary has the same cutoffs and k-points.", "method_of_the_resistance": "Landauer transmission at zero bias between two semi-infinite perfect crystals, from plane-wave PAW DFT in our DFT code, in r²SCAN, PBEsol and LAK (the meta-GGA of Lebeda, Aschebrock and Kümmel), all on one structure. The junction's potential comes from a slab of 437 atoms, with about 15 Å or more of each crystal, k-points that span 38 Å or more, a Gaussian smearing of 0.1 eV and no search for lower electronic states. Each crystal's potential comes from a bulk run of its own. The plane waves fade out smoothly around 540 eV in r²SCAN, 510 eV in PBEsol and 570 eV in LAK. The conductance per area, G, is averaged over the electrons' energies at 300 K, with the atoms at rest, and is summed over 32 inequivalent k-points in r²SCAN, on a fixed mesh of 10×6. With G₁ and G₂ the perfect crystals' ballistic conductances, the specific resistance is 1/G − (1/G₁ + 1/G₂)/2, a formula that takes the arriving electrons' directions to be randomised. 1 fΩ m² is 10⁻¹⁵ Ω m². The junction is one boundary of the periodic cell, cut midway to the next on each side, and not relaxed again. The program's second, refined self-consistent run was left out.", "structure_found_by": "The clean boundary is the lowest that r²SCAN relaxed after a search on learned potentials. The learned potential PET-MAD relaxed one S atom in each of 250 of the boundary's holes, which gave 93 unlike sites that lie within 4 Å of its plane and beside a disturbed atom. This series takes that potential's three lowest, and others spread evenly over its ranks. This one was number 85 from the lowest, and r²SCAN relaxed it, with no annealing. The guests repeat with the cell.", "tests": "For three lone O and C atoms at such boundaries in Ru and Cu, finer meshes at the boundary changed the segregation energy by at most 0.025 eV (2.5%). A finer sum over k-points, with 15 Å of each crystal in place of 11, changed the added resistance by at most 3% of itself. Thicker grains weren't tested with a guest. Without one, grains about 1.7 times as thick changed the resistance by 7% in MoSi2, by 4% in Cu and by under 2% in seven other conductors. On 15 ordered grain boundaries in 11 conductors, 25 Å of each crystal in the slab changed the resistance by at most 0.5%. As a second code, SIESTA with TBtrans repeated 21 of our smaller general boundaries and faults in PBEsol, on the same structures and by the same formula. Of those, 9 had guests, and all were drawn at random. Our DFT code's whole resistance differed from SIESTA's by a median 0.9%, and by at most 19%.", "lab_check": "We found no usable measurement of what a known amount of an impurity adds to a boundary's resistance. On elemental metals' clean boundaries this method missed its lab check, as in earlier studies, since real polycrystals resisted up to several times as much. These energies haven't been compared with measurements.", "geometry": {"chosen": "At random, from the boundaries with unlike planes on the two sides that fit a small periodic cell, are turned by over 15° and lie over 10° from a symmetric one, leaving out those near Σ3 to Σ11. It stands for a general boundary, but isn't a draw from a real film's.", "lower grain": {"plane": "(3 -4 0)", "along_x": "[0 0 -1]"}, "upper grain": {"plane": "(2 -11 10)", "along_x": "[-1 -2 -2]"}, "disorientation_deg": 52.2, "that_smallest_equivalent_rotation's_axis_from_the_boundary's_normal_deg": 90, "sigma": 75, "largest_strain_of_either_grain_in_the_plane_percent": 0.0, "r²SCAN_lattice_constants_A": [3.151, 3.151, 3.151]}, "doubts": ["Some of these results are doubtful; see the notes after them."], "guests_per_nm2": 0.67, "segregation_energy_eV": {"r²SCAN": 0.4, "PBEsol": 0.55, "RPBE": 0.46}, "resistance": {"r²SCAN": {"specific_resistance_fOhm_m2": 1.05, "conductance_per_fOhm_m2": 0.5262, "perfect_crystal's_ballistic_conductance_per_fOhm_m2": {"lower grain": 1.19, "upper grain": 1.17}, "percent_of_channels_reflected": {"lower grain": 55.7, "upper grain": 55.0}, "percent_that_must_reflect_for_want_of_a_channel_at_the_same_wavevector_of_this_cell": {"lower grain": 6.0, "upper grain": 4.0}, "change_in_the_resistance_on_every_other_k_point_percent": -0.4}, "PBEsol": {"specific_resistance_fOhm_m2": 1.01, "conductance_per_fOhm_m2": 0.5471, "perfect_crystal's_ballistic_conductance_per_fOhm_m2": {"lower grain": 1.22, "upper grain": 1.21}, "percent_of_channels_reflected": {"lower grain": 55.3, "upper grain": 54.7}, "percent_that_must_reflect_for_want_of_a_channel_at_the_same_wavevector_of_this_cell": {"lower grain": 5.0, "upper grain": 4.0}, "change_in_the_resistance_on_every_other_k_point_percent": 0.1}, "LAK": {"specific_resistance_fOhm_m2": 1.11, "conductance_per_fOhm_m2": 0.5025, "perfect_crystal's_ballistic_conductance_per_fOhm_m2": {"lower grain": 1.15, "upper grain": 1.13}, "percent_of_channels_reflected": {"lower grain": 56.1, "upper grain": 55.4}, "percent_that_must_reflect_for_want_of_a_channel_at_the_same_wavevector_of_this_cell": {"lower grain": 6.0, "upper grain": 4.0}, "change_in_the_resistance_on_every_other_k_point_percent": -0.2}}, "its_range_across_methods_as_percent_of_their_mean": 9.9, "resistivity_that_one_such_boundary_across_a_line_every_10_nm_would_add_uOhm_cm": {"r²SCAN": 10.5, "PBEsol": 10.1, "LAK": 11.1}, "the_clean_boundary": {"r²SCAN_energy_J_m2": 2.03, "specific_resistance_fOhm_m2": {"r²SCAN": 0.945, "PBEsol": 0.906, "LAK": 0.999}}, "added_resistance": {"fOhm_m2": {"r²SCAN": 0.107, "PBEsol": 0.099, "LAK": 0.111}, "as_percent_of_the_clean": {"r²SCAN": 11.3, "PBEsol": 10.9, "LAK": 11.1}, "agreement": "Every method has the resistance rise.", "fOhm_m2_on_every_other_k_point": {"r²SCAN": 0.106, "PBEsol": 0.101, "LAK": 0.111}}, "the_boundary": {"about": "In r²SCAN, against the perfect crystal with as many atoms. An atom is disturbed if its dozen or so nearest neighbours lie, as a root mean square, over 0.27 Å from their places on either side. Those counts, the distances and the holes are of the host's atoms alone. A guest's neighbours reach to 1.25 times its shortest bond to another element, allowing for the atoms' sizes.", "guests": [{"height_over_the_boundary's_plane_A": -2.1, "neighbours_A": [["Mo", 2.47], ["Mo", 2.5], ["Mo", 2.53], ["Mo", 2.56], ["Mo", 2.57], ["Mo", 2.84], ["Mo", 2.96], ["Mo", 3.0]], "Voronoi_volume_A3": 15.3, "Bader_charge_e": -1.07}], "the_guest_in_the_bulk": {"sort": "in an atom's place", "neighbours_A": [["Mo", 2.56], ["Mo", 2.56], ["Mo", 2.58], ["Mo", 2.59], ["Mo", 2.86], ["Mo", 2.86], ["Mo", 2.89], ["Mo", 2.89], ["Mo", 2.95], ["Mo", 3.17], ["Mo", 3.19], ["Mo", 3.19]], "Voronoi_volume_A3": 15.5, "Bader_charge_e": -1.05}, "farthest_that_a_host_atom_moved_A": 2.77, "with_the_guests": {"repeat's_area_A2": 148.9, "excess_volume_A3_per_A2": 0.32, "disturbed_atoms_per_nm2": 38.3, "thickness_of_their_layer_A": 7.7, "change_in_pairs_within_3.8_A_per_nm2": {"Mo–Mo": -13.4}, "shortest_distances_A": {"Mo–Mo": {"here": 2.34, "in_the_bulk": 2.73}}, "roomiest_hole's_distance_to_its_atoms_A": {"here": 2.5, "in_the_bulk": 1.76}}, "clean": {"repeat's_area_A2": 148.9, "excess_volume_A3_per_A2": 0.23, "disturbed_atoms_per_nm2": 31.6, "thickness_of_their_layer_A": 5.2, "change_in_pairs_within_3.8_A_per_nm2": {"Mo–Mo": -7.4}, "shortest_distances_A": {"Mo–Mo": {"here": 2.39, "in_the_bulk": 2.73}}, "roomiest_hole's_distance_to_its_atoms_A": {"here": 2.23, "in_the_bulk": 1.76}}}, "structure": {"repeat_in_the_plane_A": [[9.4523, 0.0, 0.0], [-3.1508, 15.7539, 0.0]], "lower_crystal": {"fills_the_heights_below_A": -0.158, "vectors_A": [[-3.1508, 0.0, 0.0], [0.0, -15.7539, 0.0], [1.5754, -2.2055, 0.3151]], "atoms_A": [["Mo", 4.726, 7.877, 0.0]]}, "atoms_between_A": [["Mo", 4.726, 7.884, -0.004], ["Mo", -1.575, 7.877, 0.0], ["Mo", 1.575, 7.87, 0.004], ["Mo", 3.178, 5.68, 0.294], ["Mo", 6.324, 5.679, 0.302], ["Mo", 0.028, 5.667, 0.315], ["Mo", 4.758, 3.478, 0.596], ["Mo", 7.911, 3.461, 0.597], ["Mo", 1.61, 3.458, 0.606], ["Mo", 3.167, 1.263, 0.907], ["Mo", 6.32, 1.253, 0.935], ["Mo", 0.021, 1.259, 0.936], ["Mo", 1.579, 14.812, 1.27], ["Mo", -1.598, 14.823, 1.274], ["Mo", 4.711, 14.82, 1.289], ["Mo", -0.037, 12.609, 1.573], ["Mo", 6.26, 12.623, 1.595], ["Mo", 3.109, 12.606, 1.609], ["Mo", -1.623, 10.393, 1.892], ["Mo", 4.685, 10.407, 1.898], ["Mo", 1.532, 10.381, 1.912], ["Mo", 6.282, 8.173, 2.211], ["Mo", -0.002, 8.174, 2.211], ["Mo", 3.147, 8.164, 2.228], ["Mo", 7.903, 5.994, 2.519], ["Mo", 4.751, 5.993, 2.524], ["Mo", 1.609, 5.976, 2.537], ["Mo", 3.202, 3.816, 2.783], ["Mo", 6.364, 3.822, 2.792], ["Mo", 0.053, 3.82, 2.792], ["Mo", 4.781, 1.596, 3.048], ["Mo", 7.927, 1.594, 3.095], ["Mo", 1.591, 1.588, 3.139], ["Mo", 0.067, 15.107, 3.4], ["Mo", 6.281, 15.101, 3.508], ["Mo", 3.12, 15.11, 3.628], ["Mo", -1.658, 12.92, 3.786], ["Mo", 4.61, 12.941, 3.794], ["Mo", 1.487, 12.928, 3.812], ["Mo", 6.201, 10.711, 4.058], ["Mo", -0.096, 10.726, 4.062], ["Mo", 3.056, 10.674, 4.092], ["Mo", -1.622, 8.474, 4.364], ["Mo", 1.592, 8.426, 4.423], ["Mo", 4.695, 8.476, 4.443], ["Mo", 6.373, 6.262, 4.782], ["Mo", 3.217, 6.27, 4.798], ["Mo", 0.067, 6.249, 4.814], ["Mo", 8.004, 4.132, 5.013], ["Mo", 4.867, 4.153, 5.014], ["Mo", 1.688, 4.07, 5.035], ["S", 0.05, 2.092, 5.045], ["Mo", 6.347, 1.855, 5.143], ["Mo", 3.388, 1.942, 5.151], ["Mo", -1.259, 15.396, 5.448], ["Mo", 5.951, 13.237, 5.969], ["Mo", 2.815, 13.09, 6.106], ["Mo", -0.217, 13.125, 6.189], ["Mo", 4.52, 11.049, 6.22], ["Mo", 1.365, 10.943, 6.225], ["Mo", -1.817, 11.056, 6.232], ["Mo", -0.12, 8.759, 6.357], ["Mo", 6.247, 8.742, 6.514], ["Mo", 1.197, 15.511, 6.56], ["Mo", 3.772, 15.392, 6.67], ["Mo", 3.18, 8.73, 6.697], ["Mo", -2.985, 15.581, 7.009], ["Mo", 8.166, 1.984, 7.117], ["Mo", 4.939, 6.546, 7.143], ["Mo", 8.089, 6.593, 7.202], ["Mo", 2.028, 1.953, 7.247], ["Mo", 3.456, 4.314, 7.253], ["Mo", 1.793, 6.406, 7.268], ["Mo", 6.644, 4.409, 7.295], ["Mo", 0.276, 4.214, 7.297], ["Mo", 5.159, 2.203, 7.348], ["Mo", 1.083, 8.87, 8.437], ["Mo", -1.593, 9.574, 8.467], ["Mo", 2.649, 11.106, 8.494], ["Mo", 5.241, 10.272, 8.503], ["Mo", 6.768, 12.559, 8.506], ["Mo", -0.041, 11.777, 8.55], ["Mo", 4.186, 13.301, 8.589], ["Mo", 1.53, 13.986, 8.68], ["Mo", -1.111, 14.778, 8.778], ["Mo", 6.112, 0.48, 9.15], ["Mo", 5.523, 15.541, 9.238], ["Mo", 3.457, 1.161, 9.29], ["Mo", 0.727, 1.978, 9.403], ["Mo", 7.571, 2.784, 9.502], ["Mo", 2.302, 4.173, 9.588], ["Mo", 4.958, 3.48, 9.627], ["Mo", -0.315, 4.981, 9.674], ["Mo", 3.925, 6.369, 9.734], ["Mo", 6.512, 5.697, 9.74], ["Mo", 1.382, 7.041, 10.151], ["Mo", -1.21, 7.798, 10.233], ["Mo", 5.621, 8.504, 10.263], ["Mo", 3.069, 9.288, 10.45], ["Mo", 0.426, 10.081, 10.641], ["Mo", 7.256, 10.807, 10.685], ["Mo", 4.632, 11.543, 10.738], ["Mo", 2.004, 12.278, 10.833], ["Mo", -0.648, 13.016, 10.885], ["Mo", 6.181, 13.721, 11.026], ["Mo", 3.492, 14.452, 11.14], ["Mo", 0.888, 15.179, 11.222], ["Mo", 1.399, 0.167, 11.351], ["Mo", 8.179, 0.935, 11.508], ["Mo", 5.55, 1.651, 11.576], ["Mo", 2.909, 2.374, 11.669], ["Mo", 0.292, 3.126, 11.759], ["Mo", 7.115, 3.885, 11.862], ["Mo", 4.481, 4.612, 11.927], ["Mo", 1.873, 5.318, 12.047], ["Mo", -0.754, 6.05, 12.179], ["Mo", 6.083, 6.786, 12.25], ["Mo", 3.493, 7.525, 12.379], ["Mo", 0.874, 8.259, 12.531], ["Mo", -1.752, 8.993, 12.626], ["Mo", 5.108, 9.731, 12.725], ["Mo", 2.503, 10.479, 12.837], ["Mo", -0.137, 11.222, 12.949], ["Mo", 6.689, 11.957, 13.037], ["Mo", 4.064, 12.681, 13.139], ["Mo", 1.415, 13.413, 13.238], ["Mo", -1.209, 14.158, 13.337], ["Mo", 5.602, 14.888, 13.447], ["Mo", 2.961, 15.614, 13.557], ["Mo", 3.482, 0.595, 13.653], ["Mo", 0.847, 1.333, 13.763], ["Mo", 7.662, 2.078, 13.869], ["Mo", 5.034, 2.806, 13.955], ["Mo", 2.414, 3.54, 14.058], ["Mo", -0.214, 4.282, 14.17], ["Mo", 6.607, 5.016, 14.268], ["Mo", 3.998, 5.746, 14.371], ["Mo", 1.383, 6.478, 14.494], ["Mo", -1.242, 7.214, 14.6], ["Mo", 5.595, 7.952, 14.709], ["Mo", 2.989, 8.688, 14.822], ["Mo", 0.366, 9.43, 14.931], ["Mo", 7.189, 10.163, 15.041], ["Mo", 4.571, 10.897, 15.145], ["Mo", 1.951, 11.634, 15.252], ["Mo", -0.683, 12.37, 15.353], ["Mo", 6.142, 13.102, 15.453], ["Mo", 3.511, 13.837, 15.55], ["Mo", 0.877, 14.572, 15.653], ["Mo", -1.758, 15.306, 15.758]], "upper_crystal": {"fills_the_heights_above_A": 15.811, "vectors_A": [[-9.4523, 0.0, 0.0], [3.1508, -15.7539, 0.0], [-2.6256, 0.7352, 0.105]], "atoms_A": [["Mo", 1.393, -0.448, 15.758]]}}, "notes_on_the_results": {"doubts": ["The host has changed its form, which the added resistance includes. With the guests taken out again, r²SCAN relaxes it to 3.84 eV a repeat above the clean form, where it has 1.03 fΩ m² against the clean form's 0.945."]}, "run_times": ["relaxations of the guest in the boundary's holes, on the learned potential PET-MAD (296 atoms): 1,533 s on 32 vCPUs (AMD EPYC).", "r²SCAN relaxation of the boundary with its guest, in our DFT code (296 atoms): 1,620 s on 32 vCPUs (Intel Xeon).", "r²SCAN single points of the grains' perfect crystals, in our DFT code, 2 runs (1 atoms): 7 to 11 s each on one H200.", "r²SCAN relaxation of the clean boundary, in our DFT code (294 atoms): 13 s on one H200.", "relaxations of the guest in the perfect crystal's holes, on the learned potential PET-MAD (145 atoms): 104 s on 32 vCPUs (AMD EPYC).", "r²SCAN relaxation of the guest in the perfect crystal, in our DFT code, 3 runs (144 to 145 atoms): 14 to 29 s each on one H200.", "r²SCAN single point of the perfect supercell, in our DFT code, 2 runs (144 atoms): 8 to 79 s each on one H200.", "r²SCAN single point of the guest in the perfect crystal, in our DFT code (144 atoms): 94 s on one H200.", "PBEsol relaxation of the bulk, in our DFT code (1 atoms): 7 s on 16 vCPUs (AMD EPYC).", "PBEsol single point of the guest in the perfect crystal, in our DFT code (144 atoms): 56 s on one H200.", "PBEsol single point of the perfect supercell, in our DFT code (144 atoms): 38 s on one H200.", "RPBE relaxation of the bulk, in our DFT code (1 atoms): 9 s on 16 vCPUs (AMD EPYC).", "RPBE single point of the guest in the perfect crystal, in our DFT code (144 atoms): 61 s on one H200.", "RPBE single point of the perfect supercell, in our DFT code (144 atoms): 38 s on one H200.", "r²SCAN single point of the bicrystal with its guests, in our DFT code (296 atoms): 178 s on one H100.", "PBEsol single point of the bicrystal with its guests, in our DFT code (296 atoms): 101 s on one H100.", "PBEsol single points of the grains' perfect crystals, in our DFT code (1 atoms): 12 s on one H200.", "RPBE single point of the bicrystal with its guests, in our DFT code (296 atoms): 98 s on one H100.", "RPBE single points of the grains' perfect crystals, in our DFT code (1 atoms): 12 s on one H200.", "r²SCAN single point of the bicrystal, in our DFT code (294 atoms): 154 s on one H200.", "PBEsol single point of the bicrystal, in our DFT code (294 atoms): 83 s on one H200.", "RPBE single point of the bicrystal, in our DFT code (294 atoms): 97 s on one H100.", "r²SCAN transmission in our DFT code, 2 runs (436 to 437 atoms): 910 to 917 s each on one H100.", "PBEsol transmission in our DFT code (437 atoms): 839 s on one H100.", "LAK transmission in our DFT code (437 atoms): 1,060 s on one H100.", "r²SCAN transmission in our DFT code (436 atoms): 521 s on one H200.", "PBEsol transmission in our DFT code (436 atoms): 451 s on one H200.", "LAK transmission in our DFT code (436 atoms): 591 s on one H200.", "r²SCAN relaxation of the boundary with its guests taken out again, in our DFT code (294 atoms): 1,230 s on 32 vCPUs (Intel Xeon)."]}